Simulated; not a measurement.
{"formula": "ZnInAlTe3Se", "space_group": "P1", "property": "second-order optical susceptibility", "method": {"name": "r²SCAN perturbation theory to third order, for the electrons at low frequency with the ions held, on the structure from r²SCAN+rVV10", "program": "The DFT code, with our own scripts for the figures over directions", "known_error": "In our tests on 17 crystals with gaps over 1.5 eV in r²SCAN, a main entry was typically 15% from the one measured with infrared light and at worst 3 times it, in NaNO₂, and small entries were far rougher."}, "notes": ["The response has local fields but no excitons, and keeps r²SCAN's own gap, which is about 1.6 eV on its k-mesh, though a mesh can miss the band edges.", "d is half of χ⁽²⁾, in Voigt's notation with x along a, y along b and z normal to both. Symmetry, and Kleinman's at low frequency, gives the entries that aren't listed, and all change sign in the inverted crystal.", "A powder's d is Kurtz and Perry's root mean square over orientations, which ignores phase matching. The largest d is a size, without its sign.", "The values leave out spin–orbit coupling.", "The remaining notes are on the crystal's structure and ground state.", "The gap in r²SCAN+rVV10 is typically 20 to 30% too narrow, by our tests.", "With spin–orbit coupling a gap in r²SCAN+rVV10 is usually too narrow, so it needn't be nearer the real one than the gap without."], "structure": {"cell": {"a": 5.923, "b": 5.919, "c": 7.312, "alpha": 66.11, "beta": 66.42, "gamma": 89.5}, "sites": [["Zn", "1a", 0, 0, 0], ["In", "1a", 0.7546, 0.2362, 0.4863], ["Al", "1a", 0.5191, 0.4771, 0.0029], ["Te", "1a", 0.1608, 0.6351, 0.2533], ["Te", "1a", 0.3626, 0.401, 0.7401], ["Te", "1a", 0.9152, 0.8378, 0.7411], ["Se", "1a", 0.6182, 0.1055, 0.2369]], "relaxed_in": "r²SCAN+rVV10", "starting_structure": "a calculated one from the Open Quantum Materials Database"}, "values": {"powder_d_pm_per_V": 51.2, "largest_d_with_pump_and_harmonic_polarised_alike_pm_per_V": 85.6, "light_polarised_for_that_d": "at θ = 55° from z and φ = 129° from x", "d_pm_per_V": {"d14": -58.8, "d32": 17.0, "d22": 6.83, "d23": 6.46, "d12": -3.73, "d31": -3.24, "d13": -2.42, "d11": -1.66, "d33": -1.66, "d16": -0.97}, "refractive_indices_for_light_polarised": {"at θ = 57° from z and φ = −131° from x": 2.722, "at θ = 33° from z and φ = 44° from x": 2.786, "at θ = 88° from z and φ = 137° from x": 2.849}, "miller_ratio_pm_per_V": 0.166}, "ground_state": {"method": "r²SCAN+rVV10", "program": "dft", "energy_above_hull_meV_per_atom": 32, "magnetic_order": "none"}, "notes_on_the_results": {"notes": ["Miller's ratio is the powder's d over the cube of the mean linear susceptibility. The run bounds its own numerical error at 0.07 pm/V in an entry of d."]}, "run_times": {"this_property": ["r²SCAN DFPT Raman tensors and χ⁽²⁾ with their ground state (7 atoms, 4×4×4 k-mesh, 448-point k-mesh for the density and further k-points of its own for the field's response): 14 min on 16 vCPUs (Intel Xeon)."]}}